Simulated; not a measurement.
{"material": "amorphous SiO₂/largely crystalline HfO₂ with an oxide layer of 75% Be and 25% Sr", "family": "dipole layers between amorphous silica and largely crystalline hafnia", "design": {"dopant": "Be", "codopant": "Sr", "share": 25}, "added_cations_1e14_per_cm2": {"Be": 5.44, "Sr": 1.81}, "method": "Learned potentials made this structure. NEP89 quenched the two films, and PET-MAD relaxed them, and then, with every mass set to 25 u, melted the middle of the stack at 5000 K, held it at 3200 K for 4.5 ps, cooled it to 1400 K in 9 ps and then to 100 K, and relaxed it. r²SCAN at 500 eV (PAW, Γ point, dipole correction) then relaxed it for up to 12 steps, towards 0.12 eV/Å. Atoms tagged 0 stayed where the potentials put them, and those tagged 2 moved as one body. The undoped stacks' and crystalline oxides' values were calculated beforehand in the DFT code, with the same PAW files. A threshold shift is the vacuum step of a blank, which is the same stack with a layer of HfO₂, less this stack's.", "check_against_measurements": "This method missed its check: for six elements, differences between mean shifts were 0.32 V off, where 0.25 was allowed and predicting no change gives 0.44. That supports a large change's direction, and not its size. The other quantities are unchecked. No measured shift was compared for Be. Measured with Sr alone, in other stacks: the most negative of five caps of unknown dose (Kirsch et al., Applied Physics Letters, 2008), whose shifts were 0.25 to 0.6 V in size (Sivasubramani et al., VLSI Symposium 2007).", "limits": "There is no silicon channel, gate metal or fixed charge, and the layer was put at the interface by hand. The potentials have no explicit long-range electrostatics. PET-MAD's energies favour large dipoles more than r²SCAN's do, so it probably exaggerates differences between layers. The slab's free faces can set its gap. The melt's height is fixed by an assumed volume for each oxide, which the added thickness mostly repeats.", "note": "This is one small glass. Its step scatters from glass to glass by 0.6 to 1.2 V, depending on the layer, so only the mean of many is a prediction. A state's shares are as the DFT code divides it among the atoms, and another division would give other shares.", "zero_of_the_shifts": "The blank only adds HfO₂ to HfO₂, which should shift nothing, yet its vacuum step lies 0.26 ± 0.05 V from that of the stack with no layer, for an unknown cause. So the zero of these shifts is unsure by about that much, and those from the blank were mostly more negative than the measured ones.", "threshold_shift_of_all_cells_V": {"mean": -0.321, "standard_error": 0.072, "cells": 128, "mean_from_the_stack_with_no_layer": -0.056}, "r2SCAN": {"vacuum_step_hafnia_less_silica_eV": -0.562, "slab_gap_eV": 3.944, "highest_filled_state_shares": {"O": 0.95, "Si": 0.0, "Hf": 0.05, "Be": 0.0, "Sr": 0.0}, "lowest_empty_state_shares": {"O": 0.4, "Si": 0.0, "Hf": 0.58, "Be": 0.01, "Sr": 0.0}, "threshold_shift_V": -0.733, "largest_force_left_eV_per_angstrom": 0.089, "dopants": {"Be": {"effective_coordination_number": 3.4, "oxygen_bond_angstrom": 1.595, "share_of_its_oxygens_on_Si": 0.44, "share_of_its_oxygens_on_Hf": 0.62}, "Sr": {"effective_coordination_number": 4.14, "oxygen_bond_angstrom": 2.519, "share_of_its_oxygens_on_Si": 0.78, "share_of_its_oxygens_on_Hf": 0.56}}, "Si_O_Si_bridges": 41, "oxygens_on_one_Si": 14, "O_O_bonds": 0}, "structure_from_the_learned_potentials": {"cell_angstrom": [10.5, 10.5, 28.0], "elements": "O O Si O O O O Si O O O Si O O O Si O Si Si O O O O O O O Si O Si Si O O O Si O O Si O Si O Si O O O O Si O O Si O Si O O O O Si O O Si O O Si Si O O Si Si O Si Si O O O O Hf O O O O O O O O O Hf Hf O Hf Hf O O Hf O Hf O O O Hf O Hf Hf O O O O O O Hf Hf O O O Hf Hf O O Hf O Hf O O Hf O O O Hf O O O O Hf Hf O Hf O O O Hf O O O O Hf Hf Be O Be O Sr Be O O Be O Be O O Sr O Be", "tags": "1000100110000110010010110010011010101111100110011111001110000100111100112212111222122212111221121121212122212211121212112222122111122211211121211111111111111111", "positions_angstrom": [[6.44, 9.32, 9.961], [10.329, 9.98, 5.568], [3.38, 1.358, 6.271], [6.757, 5.049, 8.465], [0.85, 9.225, 9.919], [6.169, 8.656, 5.768], [4.841, 9.188, 7.95], [3.316, 7.685, 11.24], [3.463, 4.687, 12.293], [3.032, 5.545, 5.343], [8.821, 7.913, 5.644], [7.364, 7.682, 6.311], [7.902, 3.769, 6.496], [8.344, 7.67, 10.531], [2.836, 2.304, 10.414], [0.332, 0.782, 6.386], [10.494, 8.426, 7.676], [4.021, 2.14, 9.312], [10.331, 9.633, 8.765], [9.469, 2.91, 8.492], [9.411, 4.442, 10.976], [4.723, 3.605, 9.092], [2.628, 6.449, 10.501], [4.906, 0.82, 9.804], [10.488, 4.592, 6.788], [1.016, 7.548, 5.377], [10.192, 3.55, 9.84], [3.54, 8.05, 6.005], [9.413, 3.357, 6.931], [4.905, 5.5, 12.258], [1.069, 4.971, 12.417], [0.295, 0.471, 7.99], [0.265, 2.306, 10.748], [10.304, 8.426, 6.046], [6.152, 0.364, 14.721], [1.853, 0.997, 5.95], [1.041, 9.375, 11.52], [5.698, 5.231, 13.649], [4.648, 10.359, 15.135], [5.794, 5.115, 10.97], [1.699, 1.905, 11.507], [9.912, 2.078, 6.064], [6.963, 6.157, 6.008], [7.048, 2.894, 10.249], [0.864, 4.539, 9.267], [3.625, 4.202, 6.109], [1.872, 6.428, 7.508], [10.037, 9.164, 12.078], [7.719, 8.55, 9.338], [3.847, 8.91, 10.32], [6.176, 4.116, 9.73], [1.618, 0.336, 11.761], [3.558, 1.579, 7.878], [3.666, 2.724, 5.419], [10.327, 2.646, 15.158], [4.936, 9.721, 9.474], [4.797, 9.785, 16.689], [4.324, 0.111, 5.804], [2.386, 6.914, 6.024], [5.187, 4.408, 6.476], [7.48, 7.823, 7.911], [8.848, 8.022, 12.063], [4.714, 9.126, 6.349], [2.556, 3.998, 7.332], [7.714, 8.718, 12.957], [9.938, 5.102, 12.385], [9.456, 3.996, 15.25], [2.104, 8.34, 12.154], [6.7, 4.818, 6.853], [1.29, 4.928, 7.744], [9.501, 6.638, 12.539], [8.782, 9.824, 9.223], [6.403, 5.702, 22.593], [1.153, 8.456, 20.832], [1.908, 2.075, 15.337], [1.145, 5.729, 20.641], [8.642, 0.834, 13.721], [1.401, 2.803, 17.341], [0.826, 0.484, 14.471], [4.657, 8.458, 20.821], [4.655, 0.483, 20.636], [6.403, 0.452, 22.588], [6.397, 9.664, 18.949], [2.9, 5.704, 22.587], [9.906, 9.576, 21.13], [8.151, 1.739, 22.225], [9.474, 1.89, 18.44], [8.152, 6.988, 22.223], [0.75, 1.043, 18.637], [6.992, 1.733, 17.852], [0.362, 7.886, 17.491], [4.653, 1.741, 22.219], [4.652, 3.207, 20.83], [4.602, 0.104, 18.516], [8.08, 3.714, 16.103], [9.903, 8.141, 22.657], [4.095, 1.924, 18.15], [8.174, 0.152, 18.174], [6.401, 8.144, 22.644], [4.584, 3.804, 18.323], [4.653, 6.993, 22.214], [9.527, 8.283, 15.103], [6.401, 2.893, 22.654], [6.451, 4.189, 18.955], [1.149, 3.204, 20.83], [9.9, 5.699, 22.593], [8.159, 8.453, 20.832], [9.361, 7.002, 16.631], [9.898, 4.323, 21.123], [9.899, 2.891, 22.65], [7.783, 6.65, 17.711], [9.807, 4.446, 18.876], [8.12, 3.411, 18.159], [2.899, 4.324, 21.123], [3.813, 6.514, 14.944], [2.906, 8.143, 22.644], [2.569, 7.809, 17.624], [9.906, 0.451, 22.602], [0.531, 9.559, 15.794], [2.836, 4.347, 19.061], [2.9, 2.892, 22.65], [2.906, 9.576, 21.119], [8.158, 0.477, 20.645], [4.654, 5.728, 20.637], [2.231, 5.898, 17.018], [1.151, 1.74, 22.222], [2.907, 0.452, 22.586], [4.425, 7.33, 17.95], [4.55, 4.388, 16.489], [6.303, 7.351, 15.407], [7.879, 9.762, 14.708], [6.403, 4.325, 21.124], [8.149, 3.2, 20.83], [1.15, 6.99, 22.221], [9.318, 0.284, 16.098], [9.223, 4.419, 13.697], [8.15, 5.728, 20.641], [1.128, 4.594, 18.038], [7.641, 9.238, 16.784], [2.914, 9.568, 18.934], [1.148, 0.481, 20.641], [4.142, 9.183, 14.202], [6.409, 9.576, 21.119], [6.236, 7.831, 17.279], [2.279, 5.357, 11.462], [4.54, 7.102, 12.148], [3.406, 7.984, 14.778], [10.182, 5.18, 16.153], [7.921, 1.01, 11.294], [2.308, 4.064, 13.31], [1.953, 2.55, 12.968], [2.486, 4.018, 14.898], [5.344, 6.412, 14.664], [9.993, 9.982, 18.935], [9.785, 1.185, 14.738], [3.765, 1.256, 15.163], [1.528, 0.359, 16.977], [5.825, 3.015, 14.925], [2.281, 8.462, 15.785], [3.277, 5.225, 15.753]]}, "structure_after_r2SCAN": {"cell_angstrom": [10.5, 10.5, 28.0], "elements": "O O Si O O O O Si O O O Si O O O Si O Si Si O O O O O O O Si O Si Si O O O Si O O Si O Si O Si O O O O Si O O Si O Si O O O O Si O O Si O O Si Si O O Si Si O Si Si O O O O Hf O O O O O O O O O Hf Hf O Hf Hf O O Hf O Hf O O O Hf O Hf Hf O O O O O O Hf Hf O O O Hf Hf O O Hf O Hf O O Hf O O O Hf O O O O Hf Hf O Hf O O O Hf O O O O Hf Hf Be O Be O Sr Be O O Be O Be O O Sr O Be", "tags": "1000100110000110010010110010011010101111100110011111001110000100111100112212111222122212111221121121212122212211121212112222122111122211211121211111111111111111", "positions_angstrom": [[6.425, 9.329, 9.938], [10.329, 9.98, 5.568], [3.38, 1.358, 6.271], [6.757, 5.049, 8.465], [0.837, 9.216, 9.912], [6.169, 8.656, 5.768], [4.841, 9.188, 7.95], [3.24, 7.761, 11.16], [3.355, 4.765, 12.106], [3.032, 5.545, 5.343], [8.821, 7.913, 5.644], [7.364, 7.682, 6.311], [7.902, 3.769, 6.496], [8.376, 7.691, 10.462], [2.795, 2.326, 10.347], [0.332, 0.782, 6.386], [10.494, 8.426, 7.676], [4.018, 2.155, 9.302], [10.331, 9.633, 8.765], [9.469, 2.91, 8.492], [9.327, 4.585, 10.815], [4.723, 3.605, 9.092], [2.52, 6.576, 10.374], [4.928, 0.854, 9.794], [10.488, 4.592, 6.788], [1.016, 7.548, 5.377], [10.155, 3.605, 9.813], [3.54, 8.05, 6.005], [9.413, 3.357, 6.931], [4.806, 5.555, 12.137], [0.964, 5.057, 12.253], [0.295, 0.471, 7.99], [0.199, 2.37, 10.733], [10.304, 8.426, 6.046], [5.996, 0.517, 14.419], [1.853, 0.997, 5.95], [1.009, 9.433, 11.505], [5.558, 5.28, 13.536], [4.493, 10.503, 14.815], [5.752, 5.182, 10.892], [1.646, 1.954, 11.43], [9.912, 2.078, 6.064], [6.963, 6.157, 6.008], [7.036, 2.94, 10.245], [0.885, 4.541, 9.267], [3.625, 4.202, 6.109], [1.872, 6.428, 7.508], [9.993, 9.267, 12.036], [7.708, 8.577, 9.31], [3.776, 9.018, 10.292], [6.162, 4.144, 9.716], [1.616, 0.386, 11.676], [3.558, 1.579, 7.878], [3.666, 2.724, 5.419], [10.182, 2.804, 14.953], [4.923, 9.753, 9.464], [4.646, 9.921, 16.365], [4.324, 0.111, 5.804], [2.386, 6.914, 6.024], [5.187, 4.408, 6.476], [7.48, 7.823, 7.911], [8.807, 8.122, 11.994], [4.714, 9.126, 6.349], [2.556, 3.998, 7.332], [7.606, 8.873, 12.734], [9.838, 5.215, 12.239], [9.299, 4.145, 15.024], [2.046, 8.373, 12.138], [6.7, 4.818, 6.853], [1.29, 4.928, 7.744], [9.463, 6.754, 12.5], [8.767, 9.85, 9.17], [6.225, 5.868, 22.237], [0.975, 8.622, 20.477], [1.757, 2.215, 15.106], [0.966, 5.894, 20.286], [8.491, 1.024, 13.498], [1.217, 2.979, 17.106], [0.636, 0.651, 14.189], [4.479, 8.624, 20.465], [4.477, 0.649, 20.28], [6.225, 0.618, 22.233], [6.217, 9.822, 18.608], [2.722, 5.87, 22.231], [9.727, 9.742, 20.774], [7.973, 1.905, 21.87], [9.298, 2.052, 18.156], [7.974, 7.154, 21.867], [0.583, 1.226, 18.314], [6.81, 1.887, 17.513], [0.206, 8.047, 17.162], [4.475, 1.907, 21.864], [4.473, 3.373, 20.475], [4.441, 0.302, 18.159], [7.927, 3.877, 15.868], [9.724, 8.307, 22.302], [3.949, 2.122, 17.768], [8.015, 0.323, 17.869], [6.222, 8.309, 22.289], [4.409, 4.007, 18.014], [4.474, 7.159, 21.859], [9.368, 8.473, 14.812], [6.222, 3.059, 22.298], [6.271, 4.358, 18.631], [0.97, 3.37, 20.474], [9.722, 5.865, 22.237], [7.981, 8.619, 20.477], [9.158, 7.198, 16.346], [9.72, 4.489, 20.767], [9.721, 3.057, 22.295], [7.636, 6.838, 17.49], [9.631, 4.618, 18.554], [7.954, 3.564, 17.909], [2.721, 4.49, 20.767], [3.644, 6.684, 14.658], [2.728, 8.308, 22.288], [2.413, 7.99, 17.287], [9.728, 0.616, 22.246], [0.38, 9.718, 15.495], [2.66, 4.539, 18.724], [2.722, 3.058, 22.294], [2.728, 9.741, 20.763], [7.98, 0.643, 20.289], [4.476, 5.894, 20.282], [2.054, 6.083, 16.694], [0.973, 1.905, 21.866], [2.729, 0.617, 22.231], [4.248, 7.479, 17.636], [4.414, 4.62, 16.205], [6.174, 7.428, 15.185], [7.734, 9.95, 14.474], [6.225, 4.49, 20.769], [7.971, 3.366, 20.474], [0.972, 7.156, 21.866], [9.164, 0.457, 15.847], [9.046, 4.494, 13.463], [7.972, 5.893, 20.285], [0.949, 4.795, 17.727], [7.498, 9.371, 16.491], [2.748, 9.766, 18.58], [0.97, 0.647, 20.285], [4.014, 9.337, 13.86], [6.231, 9.742, 20.764], [6.074, 7.982, 17.031], [2.17, 5.438, 11.278], [4.486, 7.157, 12.0], [3.248, 8.15, 14.431], [10.009, 5.377, 15.86], [7.838, 0.999, 11.166], [2.193, 4.192, 13.144], [1.876, 2.657, 12.853], [2.32, 4.185, 14.712], [5.183, 6.489, 14.502], [9.831, 10.141, 18.592], [9.639, 1.36, 14.506], [3.61, 1.39, 14.871], [1.378, 0.548, 16.651], [5.719, 3.094, 14.769], [2.139, 8.663, 15.45], [3.101, 5.414, 15.489]]}, "run_times": ["melt and quench of 2 cells with the learned potential PET-MAD, 64 runs (160 atoms): 2,404 to 5,234 s each on 4 vCPUs (AMD EPYC, Intel Xeon).", "r²SCAN relaxation, 128 runs (160 atoms): 104 to 851 s each on 16 vCPUs (AMD EPYC, Intel Xeon).", "HSE06 single point, 4 runs (160 atoms): 372 to 573 s each on 16 vCPUs (AMD EPYC, Intel Xeon)."]}